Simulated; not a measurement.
{"formula": "CsBePO4", "space_group": "Pnma", "property": "band gap under pressure", "method": {"name": "r²SCAN, from cells of slightly less and more volume with the shape and atoms relaxed, at 0 K", "program": "dft", "known_error": "In our tests of r²SCAN on nine mostly stiff crystals without moments, the gap's dE/d ln V was on average 1.0 eV from the measured one and its dE/dP 7 meV per GPa, though a soft crystal's error per GPa can be many times that."}, "notes": ["The remaining notes are on the crystal's structure and ground state.", "The gap in r²SCAN is typically 20 to 30% too narrow, by our tests."], "structure": {"cell": {"a": 8.682, "b": 5.152, "c": 8.885}, "sites": [["Cs", "4c", 0.0069, 0.25, 0.1992], ["Be", "4c", 0.3243, 0.25, 0.911], ["P", "4c", 0.1841, 0.25, 0.583], ["O", "4c", 0.0093, 0.25, 0.5972], ["O", "4c", 0.2572, 0.25, 0.7394], ["O", "8d", 0.2394, 0.0077, 0.4973]], "relaxed_in": "r²SCAN", "starting_structure": "a measured one from the Crystallography Open Database"}, "values": {"gap_slope_with_pressure_meV_per_GPa": 125, "gap_slope_with_log_volume_eV": -7.86, "least_direct_gap_slope_with_log_volume_eV": -7.86, "hydrostatic_bulk_modulus_GPa": 63.0}, "ground_state": {"method": "r²SCAN", "program": "dft", "energy_above_hull_meV_per_atom": 0, "band_gap_eV": 6.06, "magnetic_order": "none"}, "notes_on_the_results": {"notes": ["With 2% less and more volume (steps of 0.02 in ln V), and the shape and atoms relaxed, the pressure changes by +1.29 and −1.23 GPa, which is a bulk modulus of 63.0 GPa. Each 1% of volume changes a by 0.74%, b by 0.19% and c by 0.07%.", "The r²SCAN gap changes by +162 meV when squeezed and by −153 meV when stretched, so dE/d ln V is −7.86 eV and dE/dP is 124.7 meV per GPa.", "The gap stays direct, so the least direct gap has nearly the same slope."]}, "run_times": {"this_property": ["r²SCAN relaxation in a fixed cell, 6 runs (28 atoms, 90 k-points): from 20 s (2 steps) to 31 s (6 steps) on 16 vCPUs (Intel Xeon), summing to 2.4 min.", "r²SCAN single point with band energies, 3 runs (28 atoms, 24 k-points, bands at 46 k-points): 11 to 18 s each on 16 vCPUs (Intel Xeon), summing to 43 s.", "Together these used 50 vCPU-minutes."]}}